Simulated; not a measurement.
{"formula": "Mg2GeSe4", "space_group": "I-42m", "property": "electric field gradients and quadrupole couplings", "method": {"name": "r²SCAN+rVV10", "program": "dft", "known_error": "In our tests on 74 crystals, 83 quadrupole couplings of various elements lay typically 10% from the measured ones, and within 25% four times in five, though small ones can be far off."}, "notes": ["The gradients are for atoms at rest. Vzz is the tensor's principal value of largest size. A coupling is the size of eQVzz/h, for the isotope's tabulated quadrupole moment Q (Stone, IAEA, INDC(NDS)-0833, 2021).", "The remaining notes are on the crystal's structure and ground state.", "The gap in r²SCAN+rVV10 is typically 20 to 30% too narrow, by our tests."], "caution": "The crystal's structure or ground state is in some doubt; see the notes after the results.", "structure": {"cell": {"a": 6.124, "c": 10.111}, "sites": [["Mg", "4d", 0, 0.5, 0.25], ["Ge", "2a", 0, 0, 0], ["Se", "8i", 0.2382, 0.2382, 0.113]], "relaxed_in": "r²SCAN+rVV10", "starting_structure": "a calculated one from the Alexandria database"}, "values": {"sites": {"Mg": {"Vzz_1e21_V_per_m2": 0.57, "asymmetry": 0.0, "Vzz_axis": "along c", "isotope": "25Mg", "quadrupole_coupling_size_MHz": 2.75, "highest_NQR_line_MHz": 0.825}, "Ge": {"Vzz_1e21_V_per_m2": 1.71, "asymmetry": 0.0, "isotope": "73Ge", "quadrupole_coupling_size_MHz": 8.1, "highest_NQR_line_MHz": 1.35}, "Se": {"Vzz_1e21_V_per_m2": 32.4, "asymmetry": 0.26}}}, "ground_state": {"method": "r²SCAN+rVV10", "program": "dft", "energy_above_hull_meV_per_atom": 58, "magnetic_order": "none"}, "notes_on_the_results": {"notes": ["The remaining notes are on the crystal's structure and ground state.", "The crystal lies 58 meV per atom above another structure of this formula, one from the Materials Project in space group Pnma."]}, "run_times": {"this_property": ["r²SCAN+rVV10 single point with electric field gradients (7 atoms, 200 k-points): 15 s on 4 vCPUs (AMD EPYC)."]}}